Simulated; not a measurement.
{"formula": "BiB3O6", "space_group": "Pca2_1", "property": "point defect", "of": {"defect": "N on O's site", "site": ["O", "4a", 0.0181, 0.8722, 0.7263]}, "method": {"name": "HSE06 supercell at one k-point, with the atoms held where r²SCAN left them after a search in PBEsol, and corrected for its size", "program": "VASP 6.6.1, with our DFT code for the band gap and the permittivities, and pydefect 0.10.1 for the correction"}, "notes": ["Only the nearest neighbours are listed, so longer bonds may be left out.", "In such a compound of Bi, HSE06's gap may be too wide as well as too narrow, and the levels' depths err with it.", "The remaining notes are on the crystal's structure and ground state.", "With spin–orbit coupling a gap in r²SCAN is usually too narrow, so it needn't be nearer the real one than the gap without."], "caution": "Some of these results are doubtful; see the notes after them.", "structure": {"cell": {"a": 18.464, "b": 4.461, "c": 4.288}, "sites": [["Bi", "4a", 0.1622, 0.1548, 0], ["B", "4a", 0.0016, 0.8245, 0.0808], ["B", "4a", 0.0723, 0.6717, 0.5529], ["B", "4a", 0.2128, 0.634, 0.5298], ["O", "4a", 0.0181, 0.8722, 0.7263], ["O", "4a", 0.0602, 0.3617, 0.628], ["O", "4a", 0.0679, 0.7365, 0.2231], ["O", "4a", 0.1458, 0.7572, 0.6621], ["O", "4a", 0.2116, 0.3093, 0.5374], ["O", "4a", 0.2244, 0.7466, 0.2114]], "relaxed_in": "r²SCAN", "starting_structure": "a calculated one from the Materials Project"}, "values": {"host_band_gap_eV": 5.37, "stable_charges": [1, 0, -1], "transition_levels": [{"charges": "+1/0", "above_valence_band_eV": 0.91, "below_conduction_band_eV": 4.46}, {"charges": "0/-1", "above_valence_band_eV": 1.97, "below_conduction_band_eV": 3.4}]}, "ground_state": {"method": "r²SCAN", "program": "our DFT code", "energy_above_hull_meV_per_atom": 0, "magnetic_order": "none"}, "notes_on_the_results": {"notes": ["Charges from +1 to −1 were calculated, in a supercell of 160 atoms whose images lie 8.9 Å apart. There, at one mean-value k-point, away from Γ, VASP relaxed eleven defect structures with PBEsol, and then, with r²SCAN, the best at each charge that the defect held. A relaxation stops, often at its first step in the second functional, once it is predicted to gain under 4 meV more in the first or 8 meV in the second, and that gain is counted. One that runs out of steps may have up to 50 meV left. The size correction (after Kumagai and Oba) uses a static permittivity of 16 to 27 by axis. Of three sites it is on the one that is lowest at a charge of −1, by 0.40 and 0.62 eV in PBEsol. Its other charges were started only there, and on another site its levels may differ. Of the six sites that O has, only three were calculated.", "VASP then ran HSE06 on three of the defect's structures and on the perfect cell, with the atoms held. Those are the states that were stable in r²SCAN or might become so, and the hybrid hasn't tested any other charge. The valence-band top is the perfect cell's highest level, moved by r²SCAN's step from its k-point to the true top, and the gap of 5.4 eV is HSE06's by our DFT code. These values leave out spin–orbit coupling, which narrows the ground state's gap by 1.05 eV.", "As the Fermi level rises through the gap, the defect's charge goes from +1 to 0, then −1. (+1/0) lies 0.91 eV above the valence-band top and 4.46 eV below the conduction-band bottom. (0/−1) lies 1.97 eV above the valence-band top and 3.40 eV below the conduction-band bottom.", "Counting from the valence-band top, the study from r²SCAN's energies, in the same gap, has (+1/0) at 0.78 eV; (0/−1) at 2.01 eV.", "At a charge of −1, it has 3 B at 1.49 Å, where O had 3 B at 1.53 to 1.56 Å. At a charge of 0, with one unpaired electron and 72% of the atoms' spin on one N, it has 3 B at 1.56 Å, where O had 3 B at 1.53 to 1.56 Å. At a charge of +1, it has 3 B at 1.53 to 1.59 Å and 1 O at 1.55 Å, where O had 3 B at 1.53 to 1.56 Å, and one O atom has moved 0.7 Å towards the defect's site.", "At a charge of +1, HSE06 leaves a force of 0.9 eV/Å, net of any in the perfect cell, on an atom, so that state might gain up to some tenths of an eV by relaxing.", "The remaining notes are on the crystal's structure and ground state.", "Without spin–orbit coupling, a wide gap in r²SCAN of an oxide of Bi is typically within about 10% of the measured edge of absorption."], "on_the_method": {"known_error": "Only two deep acceptors' levels were checked, which were 0.06 and 0.13 eV deeper than measured."}}, "run_times": {"this_property": ["Our DFT code, r²SCAN single point (40 atoms, 30 k-points): 19 s on 4 vCPUs (AMD EPYC).", "Our DFT code, HSE06 single point with band energies (40 atoms, 18 k-points, bands at 5 k-points): 3.0 min on 16 vCPUs (AMD EPYC).", "Our DFT code, r²SCAN single point with band energies (40 atoms, 50 k-points, bands at 4 k-points): 15 s on 16 vCPUs (AMD EPYC).", "Our DFT code, r²SCAN DFPT Γ-point phonons, permittivity and Born charges with their ground state (40 atoms, 30 k-points, further k-points of its own for the field's response): 2.3 min on 16 vCPUs (AMD EPYC).", "pydefect, finite-size charge corrections, 12 runs: 2 to 4 s each on 4 vCPUs (AMD EPYC), summing to 36 s.", "Its runs, timed or not, include those on the perfect crystal, and the semilocal search for the defect's structures."]}}